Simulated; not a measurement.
{"formula": "ZrPt6Ga", "space_group": "P4/mmm", "property": "orbital make-up of the electronic states", "method": {"name": "r²SCAN, with Löwdin's projections of the states", "program": "our DFT code", "known_error": "In our tests on 61 crystals, our DFT code and VASP agreed within 0.05 eV on a centre and 1 point on a share nine times in ten, but another choice of orbitals often changes a share by 10 to 60% of itself, and typically moves a centre by 0.1 eV, or by 0.3 for an early metal's d and 0.7 for a metal's p."}, "notes": ["Our DFT code projects the states on free atoms' orbitals, made orthogonal by Löwdin's method, and our own script averages over energy, so counts and shares are approximate.", "A shell's centre is the mean energy of the middle 80% of its filled states, over all its element's atoms, and its marks are the means around their 10% and 90% points. Its count includes its share of the bonds, so a formally empty shell has one too.", "Energies are from the Fermi level, and states are counted down to −12 eV, or −17 for Zr 4d, Ga 4s and Ga 4p. A shell may have gaps between its marks, so its centre is a mean and needn't be a level. Weight in a distant band can pull a mark far out, and the centre too.", "Densities of states are of both spins, and are converged to about 5%, except beside narrow peaks and in dips. Those at the Fermi level are averaged over about 0.1 eV, so beside a steep edge they take in its tail.", "The rest of the states lies in shells that aren't named, such as most elements' outer s, or in no orbital, as between the atoms. Most metals' empty p shells aren't projected on, so their neighbours' counts and shares take in part of that weight.", "These states are calculated without spin–orbit coupling, which would split Pt 5d."], "structure": {"cell": {"a": 3.982, "c": 7.879}, "sites": [["Zr", "1a", 0, 0, 0], ["Pt", "1c", 0.5, 0.5, 0], ["Pt", "1d", 0.5, 0.5, 0.5], ["Pt", "4i", 0, 0.5, 0.2541], ["Ga", "1b", 0, 0, 0.5]], "relaxed_in": "r²SCAN", "starting_structure": "a calculated one from the Alexandria database"}, "values": {"filled_shells": {"Zr 4d": {"electrons_per_atom": 2.9, "centre_eV": -3.83, "lower_mark_eV": -6.4, "upper_mark_eV": -1.2}, "Pt 5d": {"electrons_per_atom": 8.9, "centre_eV": -3.56, "lower_mark_eV": -5.9, "upper_mark_eV": -1.2}, "Ga 4s": {"electrons_per_atom": 1.3, "centre_eV": -6.97, "lower_mark_eV": -9.8, "upper_mark_eV": -1.3}, "Ga 4p": {"electrons_per_atom": 2.1, "centre_eV": -4.98, "lower_mark_eV": -7.7, "upper_mark_eV": -1.5}}, "states_at_the_fermi_level_per_eV_per_atom": 0.5, "mean_states_per_eV_per_atom_in_ranges_from_the_fermi_level": {"−1.5 to 0 eV": 0.71, "−0.3 to 0 eV": 0.65, "0 to 0.3 eV": 0.37, "0 to 1.5 eV": 0.3}, "shares_at_the_fermi_level_percent": {"Pt 5d": 82, "Zr 4d": 4, "Ga 4p": 3, "Ga 4s": 1, "the rest": 9}, "states_at_the_fermi_level_per_eV_per_atom_of_its_element": {"Zr 4d": 0.18, "Pt 5d": 0.55, "Ga 4s": 0.04, "Ga 4p": 0.14}}, "ground_state": {"method": "r²SCAN", "program": "our DFT code", "energy_above_hull_meV_per_atom": 0, "magnetic_order": "none"}, "notes_on_the_results": {"notes": ["Within 1.5 eV of the Fermi level the density of states, per eV and atom and averaged over about 0.1 eV, is highest (1.22) at −1.35 eV. Within 1.5 eV of the Fermi level it is lowest (0.073) at +0.55 eV."]}, "run_times": {"this_property": ["Our DFT code, r²SCAN single point with density of states (8 atoms, 405 k-points, 2,601-point k-mesh for the density of states): 7 s on 16 vCPUs (AMD EPYC)."]}}